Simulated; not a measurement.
{"formula": "Gd3Ag3Ge2Si", "space_group": "P-62m", "property": "relaxed structure and formation energy", "method": {"name": "r²SCAN", "program": "dft", "known_error": "On alloys and other crystals with few anions or none in our tests, it missed measured formation enthalpies by 0.05 eV per atom and volumes by 1.5% on average. Its competing phases and elements may have used any of our builds. Put on one zero, their energies agreed within 0.13 meV per atom in nine of ten, but about one magnetic run in fifty ended in another state."}, "notes": ["A learned potential took the relaxation's first steps, and DFT finished it. No distortion of lower symmetry was looked for, except any that an order of spins or orbitals brings, so the crystal may be unstable against one.", "The hull is built from a list of measured and predicted phases of these elements, in the same method. Most of those were relaxed by a learned potential and then loosely by DFT, which in a few left the potential's cell as it was.", "In our tests the cohesive energies of 22 transition metals missed by 0.4 eV per atom on average, and a compound carries its elements' errors in proportion.", "The states at the Fermi level are averaged over about 0.1 eV.", "Our list of phases has no other structure of this formula, so none was compared.", "r²SCAN can choose the wrong magnetic order in a metal."], "caution": "Some of these results are doubtful; see the notes after them.", "structure": {"cell": {"a": 7.162, "c": 4.22}, "sites": [["Gd", "3f", 0.4159, 0, 0], ["Ag", "3g", 0.7568, 0, 0.5], ["Ge", "2d", "1/3", "2/3", 0.5], ["Si", "1a", 0, 0, 0]], "relaxed_in": "r²SCAN", "before_relaxation": {"source": "a calculated one from the Open Quantum Materials Database", "space_group": "P-62m", "cell": {"a": 7.202, "c": 4.22}, "sites": [["Gd", "3f", 0.4147, 0, 0], ["Ag", "3g", 0.7552, 0, 0.5], ["Ge", "2d", "1/3", "2/3", 0.5], ["Si", "1a", 0, 0, 0]]}}, "values": {"formation_energy_eV_per_atom": -0.647, "energy_above_hull_meV_per_atom": 0, "cohesive_energy_eV_per_atom": 4.32, "band_gap_eV": 0.0, "states_at_fermi_level_per_eV_per_atom": 0.08, "unenhanced_sommerfeld_coefficient_mJ_per_K2_per_mol_of_atoms": 0.19, "density_g_per_cm3": 8.58, "volume_Å3_per_atom": 20.83, "magnetic_order": "antiferromagnetic", "kind_of_order_is_decided_in_this_method": false, "net_moment_μB_per_formula_unit": 0.0, "dimensions_of_bonding": 3, "is_polar": false, "nearest_neighbours_Å": {"Ag–Si": 2.74, "Ag–Ge": 2.77, "Gd–Si": 2.98}, "neighbours": {"Gd": "1 Si at 2.98 Å, 4 Ge at 3.01 Å, 6 Ag (2 at 3.23 and 4 at 3.34 Å) and 4 Gd at 3.73 Å", "Ag": "2 Si at 2.74 Å, 2 Ge at 2.77 Å, 2 Ag at 3.02 Å and 6 Gd (2 at 3.23 and 4 at 3.34 Å)", "Ge": "3 Ag at 2.77 Å and 6 Gd at 3.01 Å", "Si": "6 Ag at 2.74 Å and 3 Gd at 2.98 Å"}, "lowest_mixture_of_other_formulas": [{"formula": "GdAgGe", "space_group": "P-62m", "share_of_atoms": 0.667, "formation_energy_eV_per_atom": -0.672, "structure_is_from": "the Materials Project"}, {"formula": "GdAgSi", "space_group": "P-62m", "share_of_atoms": 0.333, "formation_energy_eV_per_atom": -0.586, "structure_is_from": "the Materials Project"}], "energy_above_that_mixture_meV_per_atom": -4}, "notes_on_the_results": {"notes": ["The formation energy is relative to ferromagnetic hcp Gd, fcc Ag, diamond Ge and diamond Si.", "The magnetic order is undecided, since the lowest states are too close to rank with confidence.", "It has no gap, as the valence and conduction bands overlap, by at least 0.28 eV."]}, "run_times": {"relaxation_and_ground_state": ["The learned potential PET-OMat, first guess at the structure, which DFT may not use (9 atoms): 7 s on 4 vCPUs (Intel Xeon).", "r²SCAN single point, 4 runs (9 atoms, spin-polarised): from 13 s (96 k-points) to 36 s (576 k-points) on 4 vCPUs (AMD EPYC), summing to 1.7 min.", "r²SCAN single point, 10 runs (spin-polarised): from 10 s (18 atoms, 180 k-points, light settings) to 2.2 min (18 atoms, 288 k-points) on 16 vCPUs, summing to 6.1 min.", "r²SCAN relaxation (9 atoms, 225 k-points, spin-polarised, 5 steps): 11 s on 16 vCPUs (Intel Xeon).", "r²SCAN single point with band energies, 3 runs (18 atoms, 288 k-points, spin-polarised): from 41 s (bands at 19 k-points) to 3.6 min (bands at 182 k-points) on 16 vCPUs, summing to 6.6 min.", "Together these used 3.6 vCPU-hours."]}}